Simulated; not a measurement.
{"formula": "TlInTe2", "space_group": "I4/mcm", "property": "an insulator's quasiparticle gap, with spin–orbit coupling", "method": {"name": "G₀W₀ with spin–orbit coupling, starting from the crystal as relaxed in r²SCAN+rVV10", "program": "dft", "run_in": "G₀W₀ with spin–orbit coupling", "as_run": ["G₀W₀ from r²SCAN, by the DFT code, on the structure that r²SCAN+rVV10 relaxed in the DFT code, with the screening's full dependence on frequency and without phonons. Each band edge is then moved as spin–orbit coupling moves it in r²SCAN."], "by_quantity": ["band gap, least direct gap: G₀W₀ from r²SCAN, plus r²SCAN's shift by spin–orbit coupling"], "in_general": "One step of many-body perturbation theory corrects the band edges, usually r²SCAN's. With elements beyond Ni, each then moves as spin–orbit coupling moves it in r²SCAN. Excitons and phonons are left out. On 23 heavy-atom crystals it missed measured gaps by 0.2 eV on average and 0.9 at worst, mostly too wide. Beyond those, CsF's was 0.8 too narrow. Copper's filled d levels make gaps about 1 eV too narrow, probably partly because our basis is incomplete. The DFT code calculates the quasiparticle levels, and r²SCAN's with and without the coupling. Our own scripts extrapolate the first in plane waves and k-points, interpolate them onto the crystal's denser bands, and add the coupling's effect.", "caveats": ["No parameter was fitted to measurement, but r²SCAN is G₀W₀'s usual start here because it came nearest to measured gaps in tests, which may have included this crystal."]}, "notes": ["G₀W₀ from r²SCAN, by the DFT code, on the structure that r²SCAN+rVV10 relaxed in the DFT code, with the screening's full dependence on frequency and without phonons. Each band edge is then moved as spin–orbit coupling moves it in r²SCAN."], "caution": "Some of these results are doubtful; see the notes after them.", "values": {"band_gap_by_G₀W₀_plus_r²SCAN's_shift_by_spin–orbit_coupling_in_eV": 1.1, "least_direct_gap_by_G₀W₀_plus_r²SCAN's_shift_by_spin–orbit_coupling_in_eV": 1.2, "excess_of_the_least_direct_gap_over_the_band_gap_by_G₀W₀_plus_r²SCAN's_shift_by_spin–orbit_coupling_in_eV": 0.1}, "structure": {"cell": {"a": 8.525, "c": 7.22}, "sites": [["Tl", "4a", 0, 0, 0.25], ["In", "4b", 0, 0.5, 0.25], ["Te", "8h", 0.1803, 0.6803, 0]], "relaxed_in": "r²SCAN+rVV10", "starting_structure": "a measured one from the Crystallography Open Database"}, "notes_on_the_results": {"notes": ["Band gap in G₀W₀, with spin–orbit coupling: 1.10 eV, indirect, from the zone-boundary point k = (1, 0, 0) to a point near k = (0.5, 0.5, 0.26). The least direct gap is 1.20 eV, at the zone-boundary point k = (1, 0, 0). Here k is in the reciprocal axes of the conventional cell. Without the coupling the band gap is 1.19 eV. The steps and the error that follow are of that gap.", "In r²SCAN without rVV10, G₀W₀'s two edge states lie 0.73 eV apart. With bare exact exchange in place of r²SCAN's exchange and correlation they would lie 5.0 eV apart, so screening takes back 3.8 eV. The quasiparticles' weights Z are 0.77 at the top and 0.79 at the bottom.", "Convergence: 64 k-points, with the screening and the empty bands cut off at 100 eV, give an unconverged 1.14 eV. Extrapolating the mesh, from 32 and 64 points, changes that by −0.02 eV. Extrapolating the basis, by runs with harder PAW files and cutoffs of up to 260 eV on a coarser mesh, and by a remainder that is fitted to higher cutoffs in small cells, changes it by +0.06 eV. An edge lies between the mesh's points, where the correction is interpolated. The numerical error is about ±0.07 eV, mostly from the basis."], "on_the_method": {"caveats": ["An edge lies between the mesh's points, where the correction is interpolated. The numerical error is about ±0.07 eV, mostly from the basis."], "uncertainty_of_the_calculation": {"band gap": "0.07 eV"}}}, "run_times": {"this_calculation": ["G₀W₀@r²SCAN quasiparticle energies with their ground state, 4 runs (8 atoms): from 94 s (4 k-points, 654 bands, 100 eV screening cutoff) to 9.2 min (4 k-points, 1,337 bands, 165 eV screening cutoff) on 4 vCPUs (Intel Xeon), summing to 22 min.", "G₀W₀@r²SCAN quasiparticle energies with their ground state, 2 runs (8 atoms): 5.2 min (4×4×4 k-mesh, 654 bands, 100 eV screening cutoff) and 9.8 min (4 k-points, 2,571 bands, 260 eV screening cutoff) on 16 vCPUs.", "r²SCAN single point, 2 runs (8 atoms): 7 s (32 k-points) and 12 s (144 k-points) on 4 vCPUs (Intel Xeon).", "r²SCAN single point with band energies, 7 runs (8 atoms, 5×5×5 k-mesh): from 8 s (bands at 10 k-points) to 21 s (bands at 60 k-points) on 4 vCPUs (Intel Xeon), summing to 71 s.", "r²SCAN+SOC single point with band energies (8 atoms, 4×4×4 k-mesh, with a search for the band edges over many further k-points): 2.4 min on 16 vCPUs (Intel Xeon).", "r²SCAN+rVV10 single point with band energies (8 atoms, 5×5×5 k-mesh, bands at 3 k-points): 10 s on 4 vCPUs (Intel Xeon).", "Together these used 6.2 vCPU-hours."]}}